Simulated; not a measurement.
{"formula": "Hf3NiRh2Ga2Al", "space_group": "Amm2", "property": "orbital make-up of the electronic states", "method": {"name": "r²SCAN, with Löwdin's projections of the states", "program": "our DFT code", "known_error": "In our tests on 61 crystals, our DFT code and VASP agreed within 0.05 eV on a centre and 1 point on a share nine times in ten, but another choice of orbitals often changes a share by 10 to 60% of itself, and typically moves a centre by 0.1 eV, or by 0.3 for an early metal's d and 0.7 for a metal's p."}, "notes": ["Our DFT code projects the states on free atoms' orbitals, made orthogonal by Löwdin's method, and our own script averages over energy, so counts and shares are approximate.", "A shell's centre is the mean energy of the middle 80% of its filled states, over all its element's atoms, and its marks are the means around their 10% and 90% points. Its count includes its share of the bonds, so a formally empty shell has one too.", "Energies are from the Fermi level, and states are counted down to −12 eV, or −17 for Hf 5d, Ga 4s, Ga 4p and Al 3p. A shell may have gaps between its marks, so its centre is a mean and needn't be a level. Weight in a distant band can pull a mark far out, and the centre too.", "Densities of states are of both spins, and are converged to about 5%, except beside narrow peaks and in dips. Those at the Fermi level are averaged over about 0.1 eV, so beside a steep edge they take in its tail.", "The rest of the states lies in shells that aren't named, such as most elements' outer s, or in no orbital, as between the atoms. Most metals' empty p shells aren't projected on, so their neighbours' counts and shares take in part of that weight.", "These states are calculated without spin–orbit coupling, which would split Hf 5d."], "structure": {"cell": {"a": 3.281, "b": 12.449, "c": 7.132}, "sites": [["Hf", "2a", 0, 0, 0], ["Hf", "4d", 0, 0.1994, 0.4104], ["Ni", "2a", 0, 0, 0.6086], ["Rh", "4e", 0.5, 0.1647, 0.1104], ["Ga", "4e", 0.5, 0.1296, 0.7344], ["Al", "2b", 0.5, 0, 0.354]], "relaxed_in": "r²SCAN", "starting_structure": "a calculated one from the Open Quantum Materials Database"}, "values": {"filled_shells": {"Hf 5d": {"electrons_per_atom": 2.9, "centre_eV": -2.68, "lower_mark_eV": -5.7, "upper_mark_eV": -0.4}, "Ni 3d": {"electrons_per_atom": 8.9, "centre_eV": -2.13, "lower_mark_eV": -3.3, "upper_mark_eV": -1.0}, "Rh 4d": {"electrons_per_atom": 8.3, "centre_eV": -3.15, "lower_mark_eV": -4.5, "upper_mark_eV": -1.6}, "Ga 4s": {"electrons_per_atom": 1.1, "centre_eV": -6.93, "lower_mark_eV": -9.2, "upper_mark_eV": -2.6}, "Ga 4p": {"electrons_per_atom": 2.4, "centre_eV": -3.07, "lower_mark_eV": -6.6, "upper_mark_eV": -0.5}, "Al 3p": {"electrons_per_atom": 2.3, "centre_eV": -3.07, "lower_mark_eV": -6.5, "upper_mark_eV": -0.4}}, "states_at_the_fermi_level_per_eV_per_atom": 0.53, "mean_states_per_eV_per_atom_in_ranges_from_the_fermi_level": {"−1.5 to 0 eV": 0.65, "−0.3 to 0 eV": 0.64, "0 to 0.3 eV": 0.32, "0 to 1.5 eV": 0.41}, "shares_at_the_fermi_level_percent": {"Hf 5d": 37, "Rh 4d": 20, "Ga 4p": 17, "Al 3p": 9, "Ni 3d": 9, "Ga 4s": 1, "the rest": 7}, "states_at_the_fermi_level_per_eV_per_atom_of_its_element": {"Hf 5d": 0.59, "Ni 3d": 0.42, "Rh 4d": 0.48, "Ga 4s": 0.022, "Ga 4p": 0.41, "Al 3p": 0.43}}, "ground_state": {"method": "r²SCAN", "program": "our DFT code", "energy_above_hull_meV_per_atom": 22, "magnetic_order": "none"}, "notes_on_the_results": {"notes": ["Within 1.5 eV of the Fermi level the density of states, per eV and atom and averaged over about 0.1 eV, is highest (0.77) at −0.60 eV. Within 1.5 eV of the Fermi level it is lowest (0.20) at +0.35 eV."]}, "run_times": {"this_property": ["Our DFT code, r²SCAN single point with density of states (9 atoms, 396 k-points, 2,420-point k-mesh for the density of states): 55 s on 16 vCPUs (AMD EPYC)."]}}